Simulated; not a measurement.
{"formula": "Zn2TeO5", "space_group": "C2/c", "property": "effective masses", "method": {"name": "r²SCAN without spin–orbit coupling or phonons, as the bare bands' conductivity masses, averaged over each edge's carriers at 300 K", "program": "The DFT code and BoltzTraP2 26.3.1", "known_error": "We have no test on bands as narrow as its holes', whose masses depend strongly on the functional, and whose real carriers often hop as small polarons, while in our tests the electrons' masses of 12 semiconductors were 8% off HSE06's."}, "notes": ["A carrier's mass is the harmonic mean over directions.", "The distance to the next band is the least at one k-point, among the states within 0.1 eV of the edge.", "Coordinates of k are in the reciprocal axes of the conventional cell.", "The remaining notes are on the crystal's structure and ground state.", "The gap of an oxide of Zn, Cd, In or tetravalent Sn in r²SCAN is often half the real one."], "caution": "Some of these results are doubtful; see the notes after them.", "values": {"electron_mass_mₑ": 0.28, "electron_masses_by_direction_mₑ": {"along [101]": 0.27, "along b": 0.29, "at 20° from [10−1]": 0.3}, "electron_density_of_states_mass_mₑ": 0.28, "effective_density_of_conduction_states_at_300_K_per_cm3": 3.7e+18, "conduction_bottom_at": "Γ", "distance_to_the_next_conduction_band_eV": 2.62, "hole_mass_mₑ": 3.4, "hole_masses_by_direction_mₑ": {"along [101]": 1.4, "along b": 11, "at 20° from [10−1]": 14}, "hole_density_of_states_mass_mₑ": 8.2, "effective_density_of_valence_states_at_300_K_per_cm3": 5.9e+20, "valence_top_at": "zone-boundary point k = (1, 0, 0)", "distance_to_the_next_valence_band_eV": 0.22}, "structure": {"cell": {"a": 10.284, "b": 5.198, "c": 7.172, "beta": 111.28}, "sites": [["Zn", "8f", 0.1408, 0.4835, 0.2378], ["Te", "4a", 0, 0, 0], ["O", "4e", 0, 0.8287, 0.25], ["O", "8f", 0.0823, 0.3157, 0.4611], ["O", "8f", 0.178, 0.1466, 0.1374]], "relaxed_in": "r²SCAN", "starting_structure": "a calculated one from the Alexandria database"}, "ground_state": {"method": "r²SCAN", "program": "dft", "energy_above_hull_meV_per_atom": 20, "magnetic_order": "none"}, "notes_on_the_results": {"notes": ["HSE06 puts the valence top near k = (1, 0.28, 0), so the holes' masses may differ from these."]}, "run_times": {"this_property": ["r²SCAN single point with band energies, 5 runs (16 atoms, 60 k-points): from 8 s (bands at 85 k-points) to 17 s (bands at 305 k-points) on 16 vCPUs (AMD EPYC), summing to 65 s.", "BoltzTraP2, band interpolation and Boltzmann transport (16 atoms, 5 bands, 610 irreducible k-points): 8 s on 4 vCPUs (Intel Xeon).", "Together these used 18 vCPU-minutes."]}}